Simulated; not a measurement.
{"formula": "SrO2", "space_group": "Pnma", "property": "core-level shift in X-ray photoemission", "of": {"line": "Sr 3d", "reference": "strontium, in space group 225"}, "method": {"name": "r²SCAN without spin–orbit coupling, with a core electron taken out of one atom in a supercell of 48 atoms, and the valence electrons relaxed (ΔSCF). Our own script subtracts the reference crystal's result", "program": "VASP 6.6.1, with our DFT code and pydefect 0.10.1 for a charged supercell's images", "known_error": "In our tests on 16 lines of oxides with a gap, 11 shifts were 0.4 to 1.5 eV above the measured ones, by 1.1 on average, and the others, which were Ti's and those of the narrow-gap Bi₂O₂Se, were up to 0.8 below them."}, "notes": ["The hole leaves the supercell charged. The screening part includes a correction of +0.78 eV for its periodic images, with the electrons' permittivity of 2.8 to 3.2 that our DFT code gives in r²SCAN.", "Counted from the valence band's top, as the known error's measurements of such crystals are too, a shift tells as much of that top as of the atom's charge. Counted from the Fermi level, as most spectra are, the line would lie higher by up to that top's real distance from the conduction band. The top is r²SCAN's, whose error differs between kinds of state, so a small shift between two crystals with unlike tops may be the functional's.", "A positive shift is a higher binding energy than the reference's. The initial-state part is from the level's depth in the ground state, and the screening part is positive where the hole is screened less well than in the reference. Satellites, vibrations and surfaces are left out.", "The level's depth is from the crystal's own cell, and the screening part from two runs of the supercell with the same settings, with the hole and without. There the hole's atom is a species of its own, and the others may have softer PAW files.", "The reference was calculated at its measured structure.", "The remaining notes are on the crystal's structure and ground state.", "The crystal's structure is within 0.1 Å of space group Immm.", "The gap in r²SCAN is typically 20 to 30% too narrow, by our tests."], "caution": "The crystal's structure or ground state is in some doubt; see the notes after the results.", "values": {"binding_energy_from_the_valence_band_top_eV": 132.17, "binding_energy_shift_eV": -2.03, "initial_state_part_eV": -3.99, "screening_part_eV": 1.97, "counted_from": "the valence band's top", "reference_counted_from": "the Fermi level"}, "structure": {"cell": {"a": 8.462, "b": 4.896, "c": 4.402}, "sites": [["Sr", "4c", 0.125, 0.25, 0.2427], ["O", "4c", 0.3705, 0.25, 0.574], ["O", "4c", 0.3798, 0.25, 0.9135]], "relaxed_in": "r²SCAN", "starting_structure": "a calculated one from the Materials Project"}, "ground_state": {"method": "r²SCAN", "program": "our DFT code", "energy_above_hull_meV_per_atom": 23, "magnetic_order": "none"}, "notes_on_the_results": {"notes": ["The remaining notes are on the crystal's structure and ground state.", "The crystal's relaxation moved far from the starting structure.", "The crystal lies 23 meV per atom above another structure of this formula, one from OQMD in space group C2/c.", "Another structure of this formula, a measured one (COD 1010114) in space group I4/mmm, lies 13 meV per atom below the crystal."]}, "run_times": {"this_property": ["Our DFT code, r²SCAN DFPT permittivity and Born charges with their ground state (12 atoms, 108 k-points, further k-points of its own for the field's response): 14 s on 16 vCPUs (AMD EPYC).", "pydefect, image-charge correction: 2 s on 4 vCPUs (AMD EPYC).", "Its runs, timed or not, include those on its reference."]}}